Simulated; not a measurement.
{"title": "A matched pair for the selective deposition of Mo: MoOF₄, with no inhibitor, on W(110) and on Si₃N₄", "precursor": "MoOF₄ [tetrafluorooxomolybdenum]", "co-reactant": "H₂ [hydrogen]", "series": ["Selective deposition: each precursor, with no inhibitor, on two surfaces. The first is bare W(110), and the second is amorphous Si₃N₄ with 4.3 NH₂ and 4.3 NH per nm²"], "method": "Plane-wave PAW DFT, on periodic slabs. Learned potentials quenched any glass and proposed the poses and paths, and r²SCAN+rVV10 refined the lowest, so it gives the structures, bond lengths and charges. The other functionals' energies are single points on those structures, with hybrids only where the slab has a gap. A lower pose or path may exist, and only a few sorts of first reaction were searched.", "known_errors": "Such calculations failed our test of whether they predict a measured selectivity. A kinetic rule, which we fixed beforehand, turned their energies into a call of growth on one surface, on the other, or with no selectivity. It was right for 22 of 50 published cases (44%), where always saying “no selectivity” is right for 25. Of the 25 selective cases it got 6 and had 3 backwards, and it called 9 of the other 25 selective. Where all the functionals agreed it was right for 19 of 38. On 24 further cases it got 11, as does that same guess. This tests the slabs, the energies and that rule together, and says nothing of any one energy's accuracy. The simpler comparisons of rates that are given here weren't tested themselves, and neither they nor the methods' agreement should be read as a forecast of whether or where a film grows. Each surface is one small, ideal patch, which is taken to stay as it is. A rate is that of the most reactive site that was found, however scarce, so a face with few such sites can seem as reactive as one with many. Steps, grain boundaries, dirt, later reactions, the precursor's decomposition in the gas and the growth of nuclei are left out, so a ratio of first steps' rates isn't a film's selectivity. This method's transition states missed our check against measurements: r²SCAN+rVV10 put 18 of 19, mostly of small molecules on silicon and metals, lower against the gas than experiments do, and was off by 0.38 eV on average (76% of their mean size, or 3.7 decades in a rate at 250 °C), and rev-vdW-DF2 by 0.30 eV (59%). A second check judged r²SCAN+rVV10's mean errors by pass marks that we fixed beforehand. Its measurements are mostly of small molecules, and its desorptions mostly of weakly bound ones, near 200 K. The 55 free-energy barriers to desorption from metals were 22% off, mostly too high, which passes, but is no better than guessing one value for all (rev-vdW-DF2 was 30% off, mostly too low, and misses). Without Au and Ag r²SCAN+rVV10's error is 32%, which would miss. The 31 on bare oxides and graphite were 18% off, which passes (rev-vdW-DF2 was 29% off, and misses). The 20 prefactors of desorption were 1.5 decades off, mostly too high, which only just passes, but is no better than guessing one value for all. The 16 free-energy barriers to a first reaction on metals were 26% off, mostly too low, which misses (rev-vdW-DF2 was 26% off, mostly too low, and misses). The 14 free-energy barriers to a layer's decomposition on metals were 51% off, mostly too high, which misses, and is no better than guessing one value for all (rev-vdW-DF2 was 50% off, and misses). The worst was four times too high, in a perfect layer that left its fragments no free site, and 3 more layers gave no value. The 10 chances that a precursor reacts at a collision were 4.2 decades off, too high in 8, which misses, and is no better than guessing one value for all (rev-vdW-DF2 was 4.0 decades off, too high in 8, and misses). About half of those references are our estimates from the dose that saturates a face, whereas the calculation is for its best site. The 12 chances that H₂ or CH₄ reacts at a collision with a metal were 1.6 decades off, too high in 12, which passes (rev-vdW-DF2 was 1.0 decades off, too high in 10, and passes). The 43 full layers' densities were 27% off, which misses. On metals the outcome was right for 42 of 43 molecules that react on heating, and 18 of 27 that leave whole, which misses. Another 5 of its slowest cases hadn't ended. No rate was checked for a precursor of Mo, Ru or Hf, on a native oxide, or for any precursor on a layer. The Si₃N₄ slab isn't in its lowest form. The values here count from the slab as it was prepared, unless they say otherwise.", "definitions": "Energies are electronic ones, in eV, with no zero-point term. A binding energy, a top and a reaction energy count from the surface and the molecule apart, and are negative where they lie lower. A reaction's top is its highest saddle, or what stands in for one, and its products may lie higher still. Its barrier is that top above the whole molecule's bound state, as it's given. No barrier was searched between that state and the gas or a path's start, so the desorption barrier is taken as the binding's size. A reaction's values are those of the site where its path was followed, and its product may lie lower at another. A table of the fastest reaction's rates takes each method's own fastest at each temperature. A star marks what is bound to the surface, and ·H a molecule or ligand that has taken up a hydrogen.", "rates": {"about": "Rates are by transition-state theory, from each named method's energies on r²SCAN+rVV10's structures, with a value for each temperature. The spread is the range of the methods' logarithms. rev-vdW-DF2 and optB88-vdW are close kin, so their agreement shows little. Gases are ideal, with their translation, rigid rotation, symmetry number and spin. Calculated vibrations are r²SCAN+rVV10's harmonic ones, of the whole molecule and of the surface's light atoms that it engages. A small imaginary one counts as real, and any under 50 cm⁻¹ is raised to that. Estimated vibrations come from a rule of ours, which turns a gas's rigid motions into soft vibrations and is fitted to calculated ones, so their prefactors are only typical ones. On 919 calculated states, most of them outside that fit, it misses the free energy's thermal part by 12% on average (about 13-fold in a rate at 280 °C), and by far more with bulky ligands, so it's shifted to match a like calculated state where there is one. Where H₂ meets a precursor's fragment, the estimate for a top or an added product is instead the median of the like calculated ones, which misses those by 7% on average. Every site is taken to cover 0.2 nm², to match the calculated one, to ignore its neighbours and to trap each molecule that strikes it while it's empty. Desorption follows from that by detailed balance. “At once” marks a constant over kT/h, about 10¹³ s⁻¹, where this theory fails and no spread is given. A reaction's rate is how fast an unreacted site is converted for good, if that were its only reaction. A product can fall back until its by-product leaves, or until a further step uses it up, which is assumed to take a second. Only the time that a site spends unreacted is counted, so a rate can exceed that step's. An H atom that splits off an arriving molecule on a metal is assumed not to return. The rate includes the wait for a molecule, so it can't exceed the collisions, and methods that all reach that limit may still differ on the barrier. Tunnelling, other conformers and a weakly bound molecule's free gliding are left out, so the spread isn't the whole error. These are single steps on an ideal face, and not rates of growth.", "celsius": [250, 400, 550], "pressures_Pa": {"precursor": 10, "co-reactant": 100}}, "surfaces": {"W(110)": {"is": "bare W(110)", "work_function_eV": {"r²SCAN+rVV10": 4.99}}, "Si₃N₄": {"is": "amorphous Si₃N₄ with 4.3 NH₂ and 4.3 NH per nm²", "note": "This is one patch of 1.2 nm² of one glass, whose sites differ from each other and from other patches'. Its top has tetrahedra that share an edge, which may be unusually reactive.", "slab's_band_edges_from_the_vacuum_eV": {"r²SCAN+rVV10": {"highest_filled": -4.53, "lowest_empty": -0.76}, "HSE06-D3(BJ)": {"highest_filled": -5.15, "lowest_empty": -0.75}}}}, "precursor_on_the_clean_surfaces": {"W(110)": {"cell": "1.13 nm², 64 atoms before the gas, 3×3 k-points and 570 eV", "doubts": ["Some of these results are doubtful; see the notes after them."], "whole_molecule": {"held_by": "4 bonds between its Mo and the face's W, 3 bonds between its F and the face's W and 1 bond between its O and the face's W", "shortest_distances_Å": {"its Mo to the face's W": 2.69, "its F to the face's W": 2.0, "its O to the face's W": 2.01}, "its_most_stretched_bond": "Mo–F, by 22%", "bader_charge_of_the_bound_molecule_e": -1.71, "binding_energy_eV": {"r²SCAN+rVV10": -4.13, "rev-vdW-DF2": -3.56, "optB88-vdW": -3.6, "spread": "0.57 eV (14%)"}, "vibrations": "calculated", "desorption": {"log10_prefactor_per_second_at_400_C": 17.4, "log10_rate_constant_per_second": {"r²SCAN+rVV10": [-21.2, -12.6, -7.1], "rev-vdW-DF2": [-15.8, -8.3, -3.7], "optB88-vdW": [-16.2, -8.7, -3.9], "spread": [5.4, 4.3, 3.4]}}}, "fastest_reaction_by_r²SCAN+rVV10_at_400_C": {"equation": "MoOF₄ → MoF₄* + O*", "doubts": ["Some of these results are doubtful; see the notes after them."], "sort": "scission of its Mo–O bond", "lengths_at_its_top_Å": {"Mo–O, parting": 2.35}, "bader_charge_of_the_gas's_atoms_at_its_end_e": -2.38, "barrier_eV": "Its top lies below the bound state that is given.", "top_eV": {"r²SCAN+rVV10": -4.27, "rev-vdW-DF2": -3.59, "optB88-vdW": -3.64, "spread": "0.68 eV (16%)"}, "reaction_energy_eV": {"r²SCAN+rVV10": -5.11, "rev-vdW-DF2": -4.41, "optB88-vdW": -4.43, "spread": "0.70 eV (14%)"}, "vibrations": "calculated", "notes_on_the_results": {"doubts": ["One of its bonds parts where no saddle was located, so its saddle is that of another stage."]}}, "log10_rate_of_the_fastest_reaction_per_site_per_second": {"r²SCAN+rVV10": [4.2, 4.2, 4.1], "rev-vdW-DF2": [4.2, 4.2, 4.1], "optB88-vdW": [4.2, 4.2, 4.1], "spread": [0.0, 0.0, 0.0]}, "other_reactions": [{"equation": "MoOF₄ → MoOF₃* + F*", "doubts": ["Some of these results are doubtful; see the notes after them."], "r²SCAN+rVV10": {"top_eV": -4.07, "reaction_energy_eV": -4.86}, "notes_on_the_results": {"doubts": ["Another proposed path, which might be lower, came to nothing in DFT.", "A path with a saddle 0.25 eV lower was passed over, for its poorer product or its other stages."]}}], "notes_on_the_results": {"doubts": ["The bound molecule has a bond far longer than in the gas (Mo–F, by 22%), so it's only loosely called whole.", "One of its paths starts from a minimum at about -4.4 eV in r²SCAN+rVV10, which lies below the bound molecule but wasn't counted as whole. A molecule that settles there is held more firmly, and may face higher barriers, than is given."]}}, "Si₃N₄": {"cell": "1.16 nm², 105 atoms before the gas, 1×1 k-points and 570 eV", "doubts": ["Some of these results are doubtful; see the notes after them."], "whole_molecule": {"held_by": "1 bond between its Mo and the face's N and 1 hydrogen bond between its F and the face's H", "shortest_distances_Å": {"its Mo to the face's N": 2.41, "its F to the face's H": 2.14}, "bader_charge_of_the_bound_molecule_e": -0.18, "binding_energy_eV": {"r²SCAN+rVV10": -1.54, "rev-vdW-DF2": -1.34, "optB88-vdW": -1.53, "HSE06-D3(BJ)": -1.61, "spread": "0.27 eV (18%)"}, "vibrations": "calculated", "desorption": {"log10_prefactor_per_second_at_400_C": 16.9, "log10_rate_constant_per_second": {"r²SCAN+rVV10": [3.4, 6.4, 8.3], "rev-vdW-DF2": [5.3, 7.9, 9.5], "optB88-vdW": [3.5, 6.5, 8.4], "HSE06-D3(BJ)": [2.7, 5.9, 7.9], "spread": [2.6, 2.0, 1.6]}}}, "fastest_reaction_by_r²SCAN+rVV10_at_400_C": {"equation": "N–H* + MoOF₄ → N–MoOF₃* + HF", "sort": "exchange of its F with the face's N–H", "lengths_at_its_top_Å": {"N–H, parting": 4.7, "Mo–F, parting": 4.32, "Mo–N, forming": 1.88}, "barrier_eV": {"r²SCAN+rVV10": 0.87, "rev-vdW-DF2": 0.75, "optB88-vdW": 0.79, "HSE06-D3(BJ)": 0.76, "spread": "0.12 eV (14%)"}, "top_eV": {"r²SCAN+rVV10": -0.67, "rev-vdW-DF2": -0.59, "optB88-vdW": -0.74, "HSE06-D3(BJ)": -0.85, "spread": "0.26 eV (39%)"}, "reaction_energy_with_the_by_product_in_the_gas_eV": {"r²SCAN+rVV10": -0.35, "rev-vdW-DF2": -0.32, "optB88-vdW": -0.43, "HSE06-D3(BJ)": -0.65, "spread": "0.33 eV (94%)"}, "the_same_with_the_product_settled_to_a_lower_form_which_the_rates_do_not_use_eV": {"r²SCAN+rVV10": -0.56, "rev-vdW-DF2": -0.5, "optB88-vdW": -0.59, "HSE06-D3(BJ)": -0.81, "spread": "0.31 eV (55%)"}, "desorption_barrier_of_the_by_product_eV": {"r²SCAN+rVV10": 0.57, "rev-vdW-DF2": 0.54, "optB88-vdW": 0.57, "HSE06-D3(BJ)": 0.54, "spread": "0.03 eV (5%)"}, "vibrations": "calculated and estimated", "log10_prefactor_per_second_at_400_C": 14.2}, "log10_rate_of_the_fastest_reaction_per_site_per_second": {"r²SCAN+rVV10": [4.2, 4.1, 4.0], "rev-vdW-DF2": [4.2, 4.1, 3.9], "optB88-vdW": [4.2, 4.2, 4.1], "HSE06-D3(BJ)": [4.2, 4.2, 4.1], "spread": [0.0, 0.1, 0.2]}, "other_reactions": [{"equation": "MoOF₄ → MoOF₃* + F*, opening one of the face's Si–N bonds", "r²SCAN+rVV10": {"top_eV": -0.79, "reaction_energy_eV": -1.67}, "notes_on_the_results": {"doubts": ["At 400 °C its product mostly falls back."]}}, {"equation": "MoOF₄ → MoOF₃* + F*", "r²SCAN+rVV10": {"top_eV": -0.46, "reaction_energy_eV": -2.1}, "notes_on_the_results": {"doubts": ["Bonds other than its own changed too, and the energies include that."]}}, {"equation": "N–H* + MoOF₄ → N–MoF₄(OH)*", "doubts": ["Some of these results are doubtful; see the notes after them."], "r²SCAN+rVV10": {"top_eV": -0.23, "reaction_energy_eV": -0.33}, "notes_on_the_results": {"doubts": ["At 400 °C its product mostly falls back.", "Its saddle is very loose, or another motion's."]}}], "notes_on_the_results": {"doubts": ["In r²SCAN+rVV10 the bound molecule closes the slab's gap, so part of an electron has probably moved between them, and the binding may depend more than usual on the cell and the functional."]}}}, "co_reactant_on_the_clean_surface": {"W(110)": {"cell": "1.13 nm², 64 atoms before the gas, 3×3 k-points and 510 eV", "doubts": ["Some of these results are doubtful; see the notes after them."], "whole_molecule": {"held_by": "2 bonds between its H and the face's W", "shortest_distances_Å": {"its H to the face's W": 1.87}, "its_most_stretched_bond": "H–H, by 21%", "bader_charge_of_the_bound_molecule_e": -0.18, "binding_energy_eV": {"r²SCAN+rVV10": -0.57, "rev-vdW-DF2": -0.42, "optB88-vdW": -0.35, "spread": "0.22 eV (39%)"}, "vibrations": "calculated", "desorption": {"log10_prefactor_per_second_at_400_C": 14.6, "log10_rate_constant_per_second": {"r²SCAN+rVV10": [9.7, 10.8, 11.5], "rev-vdW-DF2": [11.1, 11.9, 12.4], "optB88-vdW": [11.8, 12.5, 12.8], "spread": [2.1, 1.7, 1.3]}}}, "fastest_reaction_by_r²SCAN+rVV10_at_400_C": {"equation": "H₂ → H* + H*", "doubts": ["Some of these results are doubtful; see the notes after them."], "sort": "scission of its H–H bond", "lengths_at_its_top_Å": {"H–H, parting": 1.04}, "bader_charge_of_the_gas's_atoms_at_its_end_e": -0.98, "barrier_eV": {"r²SCAN+rVV10": 0.03, "rev-vdW-DF2": 0.04, "optB88-vdW": 0.05, "spread": "0.02 eV"}, "top_eV": {"r²SCAN+rVV10": -0.55, "rev-vdW-DF2": -0.38, "optB88-vdW": -0.3, "spread": "0.25 eV (45%)"}, "reaction_energy_eV": {"r²SCAN+rVV10": -1.77, "rev-vdW-DF2": -1.44, "optB88-vdW": -1.34, "spread": "0.43 eV (24%)"}, "vibrations": "calculated", "log10_prefactor_per_second_at_400_C": 13.0, "notes_on_the_results": {"doubts": ["By r²SCAN+rVV10 at 400 °C its H could return within a second, so its rate holds only if that H is carried off."]}}, "log10_rate_of_the_fastest_reaction_per_site_per_second": {"r²SCAN+rVV10": [6.2, 6.2, 6.1], "rev-vdW-DF2": [6.2, 6.1, 6.0], "optB88-vdW": [6.2, 6.0, 5.8], "spread": [0.0, 0.2, 0.3]}, "notes_on_the_results": {"doubts": ["The bound molecule has a bond far longer than in the gas (H–H, by 21%), so it's only loosely called whole."]}}}, "co_reactant_on_what_the_precursor_leaves_at_250_C": {"Si₃N₄": {"the_fragment": "It's the product of N–H* + MoOF₄ → N–MoOF₃* + HF. The fragment is taken as given. By r²SCAN+rVV10 at 250 °C and 10 Pa it forms at 10^4.2 s⁻¹ for each site. An atom that is called the face's may be the fragment's.", "cell": "1.16 nm², 109 atoms before the gas, 1×1 k-points and 570 eV", "whole_molecule": {"held_by": "no bond or hydrogen bond, going by distances", "shortest_distances_Å": {"its H to the face's F": 2.53}, "bader_charge_of_the_bound_molecule_e": 0.0, "binding_energy_eV": {"r²SCAN+rVV10": -0.08, "rev-vdW-DF2": -0.08, "optB88-vdW": -0.11, "HSE06-D3(BJ)": -0.11, "spread": "0.03 eV"}, "vibrations": "calculated", "desorption": {"log10_prefactor_per_second_at_400_C": 12.8, "log10_rate_constant_per_second": {"r²SCAN+rVV10": ["at once", 13.0, 13.0], "rev-vdW-DF2": ["at once", 13.0, 13.0], "optB88-vdW": [12.8, 12.8, 12.8], "HSE06-D3(BJ)": [12.8, 12.8, 12.8], "spread": [null, 0.2, 0.2]}}}, "fastest_reaction_by_r²SCAN+rVV10_at_400_C": {"equation": "MoOF₃* + H₂ → MoHOF₂* + HF", "doubts": ["Where a top has no imaginary vibration, its softest one is taken as the reaction's.", "Some of these results are doubtful; see the notes after them."], "sort": "transfer of its hydrogen to the fragment's F", "lengths_at_its_top_Å": {"H–H, parting": 0.86, "Mo–F, parting": 1.93, "Mo–H, forming": 1.99}, "barrier_eV": {"r²SCAN+rVV10": 1.49, "rev-vdW-DF2": 1.47, "optB88-vdW": 1.53, "HSE06-D3(BJ)": 1.48, "spread": "0.06 eV (4%)"}, "top_eV": {"r²SCAN+rVV10": 1.41, "rev-vdW-DF2": 1.39, "optB88-vdW": 1.42, "HSE06-D3(BJ)": 1.38, "spread": "0.04 eV (3%)"}, "reaction_energy_with_the_by_product_in_the_gas_eV": {"r²SCAN+rVV10": 1.26, "rev-vdW-DF2": 1.18, "optB88-vdW": 1.25, "HSE06-D3(BJ)": 0.96, "spread": "0.30 eV (24%)"}, "desorption_barrier_of_the_by_product_eV": {"r²SCAN+rVV10": 0.55, "rev-vdW-DF2": 0.48, "optB88-vdW": 0.5, "HSE06-D3(BJ)": 0.45, "spread": "0.10 eV (18%)"}, "vibrations": "calculated", "log10_prefactor_per_second_at_400_C": 9.6, "notes_on_the_results": {"doubts": ["Its top has no imaginary vibration among the atoms that were moved, so it's very flat, or needs more of the face to move."]}}, "log10_rate_of_the_fastest_reaction_per_site_per_second": {"r²SCAN+rVV10": [-11.3, -8.2, -6.2], "rev-vdW-DF2": [-11.1, -8.0, -6.0], "optB88-vdW": [-11.4, -8.3, -6.2], "HSE06-D3(BJ)": [-11.0, -7.9, -6.0], "spread": [0.4, 0.4, 0.2]}, "other_reactions": [{"equation": "MoOF₃* + H₂ → MoHF₃(OH)*", "r²SCAN+rVV10": {"top_eV": 2.2, "reaction_energy_eV": 1.29}, "notes_on_the_results": {"doubts": ["At 400 °C its product mostly falls back."]}}]}}, "comparison": {"about": "These are calculated steps on ideal slabs, and no forecast of whether or where a film grows, even where the methods agree. A rule that we built on such steps called 22 of 50 published cases of selective deposition rightly (44%), where always saying “no selectivity” gets 25. What follows comes from the same states as the rates above. The precursor's uptake is how often an empty site gains it for at least a second. Where the bound molecule stays that long, every collision is assumed to count, less any that a calculated saddle before that state turns back. Otherwise it's the collisions times the chance of its likeliest reaction that leaves its central atom there. It has a range where a product can fall back or carry that atom off, or where the whole molecule, if it ignored its neighbours, would fill most sites but leaves within a second, as the further step that uses that state up takes a second or no time. Where r²SCAN+rVV10 has a by-product leave within that second, its calculated exit is the further step, and gives no range.", "log10_of_the_precursor's_uptake_on_W(110)_over_that_on_Si₃N₄": {"r²SCAN+rVV10": [0.0, 0.0, 0.1], "rev-vdW-DF2": [0.0, 0.1, 0.2], "optB88-vdW": [0.0, 0.0, 0.0], "spread": [0.0, 0.1, 0.2]}, "at_400_C": "By r²SCAN+rVV10, on W(110) the precursor binds by 4.1 eV and stays, and is assumed to be taken up at every collision, which is an upper limit, as any barrier on its way in is left out. On W(110) its bound state already has a bond far longer than in the gas, and so is partly reacted. On Si₃N₄ the precursor is taken up by reacting (N–H* + MoOF₄ → N–MoOF₃* + HF), at about 10^4 s⁻¹. Its calculated uptake is within tenfold on the two by all 3 methods. It's over 1 s⁻¹ on both by all 3 methods."}, "run_times": {"about": "Measured hours of all the calculations that this pair draws on, most of which other records share. A card is a GPU.", "programs": ["dft", "dft", "PET-MAD-S 1.6.0", "simple-dftd3 1.7"], "r²SCAN+rVV10": {"core_hours": 373.4}, "rev-vdW-DF2": {"core_hours": 60.99}, "optB88-vdW": {"core_hours": 49.86}, "HSE06-D3(BJ)": {"core_hours": 20.98, "card_hours": 0.05}, "ωB97M-V": {"card_hours": 0.01}, "searches, and other runs": {"core_hours": 203.51, "card_hours": 0.15}}}